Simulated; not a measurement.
{"material": "amorphous Ti₀.₇Mg₀.₃O₁.₇ on 4H-SiC", "family": "amorphous insulators on GaN and silicon carbide", "design": {"channel": "4H-SiC", "host": "Ti", "guest": "Mg", "share": 0.3, "nitrogen": 0}, "what": "one cell of amorphous Ti₀.₇Mg₀.₃O₁.₇", "formula": "Mg12Ti28O68", "method": "Quenched from the melt with the learned potential PET-MAD, which also gave the vibrations, and relaxed with its cell in r²SCAN (our DFT code). The gap with vibrations is from one snapshot, so its difference from the gap at rest is noisy. A gap is at Γ. It passes over one filled level for every 20 anions, and up to as many empty ones that are spread over fewer than ten atoms. The number of empty levels that are passed over is 0 in r²SCAN, 0 in HSE06, and in dielectric-dependent PBE0 0 at rest and 2 in the snapshot. So those four gaps may not all end on the same level. With no empty level passed over in each, and the same filled ones, the gaps would be 3.43, 4.66, 5.29 and 4.84 eV. Our DFT code is version 0.2.0, and VASP is version 6.6.1, in our patched build r10. PET-MAD gives forces in two ways, as the gradient of its energy and by a quicker direct prediction, which needn't agree with it. This cell was quenched with the gradient, and the glasses in the method's own check against measurements with the direct forces. The optical permittivity is from r²SCAN in VASP.", "check_against_measurements": {"summary": "Barriers for holes were compared with 18 photoemission values from three groups, mostly of simple oxides on GaN. A change of insulator within one group's values was 0.63 eV off, against 1.03 eV for predicting no change, but among the metal oxides alone it was hardly better than predicting no change. Barriers for electrons failed the same check (1.6 eV off, no better than no change), and oxynitrides, the interface's own dipole and the other properties are unchecked.", "properties": {"barrier for holes": {"bar": "missed, with an error in a change of 0.63 eV, where 0.5 was allowed and predicting no change gives 1.03", "least_change_taken_as_resolved": "0.65 eV"}}, "failed": {"barrier for electrons": "an error in a change of 1.63 eV, against a bar of 0.50 and 1.60 for predicting no change"}}, "known_limit": "Against 12 measured cases on GaN and SiC, ten of this method's conduction edges were within about 0.8 eV, as often high as low. MgO's was about 3 eV too low, and that of an oxide of Al and Ti 1.5 eV too high. So a change in the barrier for electrons between insulators was no better than predicting none.", "caveats": ["By our own rule, a cell is partly crystallised if its cations' strongest Bragg peak is over half a perfect crystal's. Glassy ones have 0.15 to 0.4 of it, and some lie between.", "The hybrid's gaps of these glasses can miss those of real films by about 2 eV either way. Silica's is 9.9 eV against a measured 8.9 (Afanas'ev and Stesmans, 2000), and MgO's barriers on GaN are 2.3 eV for holes and 0.1 for electrons, against a measured 1.2 and 2.8 (Supardan and colleagues, 2019)."], "quench_ps": 14.7, "partly_crystallised": false, "density_g_cm3": 3.41, "optical_permittivity_zz": 4.227, "gap_ev": {"r2scan": 3.431, "hse06": 4.658, "dielectric_dependent_pbe0": 5.293, "dielectric_dependent_pbe0_with_vibrations": 4.976}, "cations": {"Mg": {"anions_around": 5.333, "median_bond_angstrom": 2.064}, "Ti": {"anions_around": 5.571, "median_bond_angstrom": 1.923}}, "largest_force_left_ev_angstrom": 0.023, "structure_from_learned_potential": {"lattice_angstrom": [[10.963, 0.0, 0.0], [0.0, 10.963, 0.0], [0.0, 0.0, 10.963]], "sites_fractional": [["Ti", 0.7791, 0.535, 0.5621], ["Mg", 0.8501, 0.1874, 0.1743], ["Ti", 0.9115, 0.2625, 0.4419], ["O", 0.3062, 0.3892, 0.6721], ["Mg", 0.3078, 0.0517, 0.8521], ["O", 0.399, 0.8582, 0.6101], ["Mg", 0.5781, 0.8623, 0.172], ["Ti", 0.2615, 0.8562, 0.4875], ["O", 0.7217, 0.7985, 0.7408], ["O", 0.9076, 0.0771, 0.3141], ["O", 0.8372, 0.3276, 0.3038], ["Ti", 0.9913, 0.6992, 0.0203], ["O", 0.4648, 0.0024, 0.1848], ["O", 0.1375, 0.5324, 0.5498], ["O", 0.7322, 0.8764, 0.2695], ["O", 0.8152, 0.9317, 0.5065], ["Ti", 0.7822, 0.9363, 0.6722], ["O", 0.0727, 0.1817, 0.1414], ["Mg", 0.5568, 0.112, 0.0718], ["Ti", 0.3153, 0.5531, 0.5654], ["Mg", 0.9932, 0.8612, 0.5245], ["Ti", 0.6691, 0.2671, 0.6339], ["O", 0.0689, 0.2055, 0.421], ["O", 0.9297, 0.6134, 0.6327], ["Ti", 0.2423, 0.2352, 0.115], ["O", 0.9406, 0.7732, 0.1643], ["O", 0.1086, 0.9427, 0.4046], ["Mg", 0.8573, 0.6902, 0.7873], ["Ti", 0.5968, 0.55, 0.1613], ["O", 0.3652, 0.5326, 0.1907], ["O", 0.1733, 0.6744, 0.1441], ["O", 0.6689, 0.6624, 0.5427], ["O", 0.8743, 0.06, 0.0475], ["O", 0.943, 0.8897, 0.7026], ["O", 0.1558, 0.8406, 0.6149], ["Ti", 0.8026, 0.1667, 0.8976], ["O", 0.7639, 0.1852, 0.4968], ["Ti", 0.3572, 0.7593, 0.7432], ["O", 0.298, 0.6922, 0.4743], ["Ti", 0.0815, 0.0807, 0.3098], ["Ti", 0.512, 0.3435, 0.9471], ["O", 0.4522, 0.613, 0.6548], ["O", 0.2485, 0.3395, 0.2441], ["O", 0.1843, 0.3631, 0.0125], ["O", 0.0422, 0.6946, 0.8351], ["Ti", 0.4062, 0.2568, 0.6889], ["Ti", 0.0444, 0.0652, 0.9975], ["O", 0.8425, 0.7173, 0.9628], ["O", 0.0194, 0.8889, 0.9578], ["O", 0.3592, 0.0912, 0.6837], ["O", 0.72, 0.5569, 0.7391], ["Ti", 0.6079, 0.6665, 0.6953], ["O", 0.4298, 0.2593, 0.0711], ["O", 0.5943, 0.4663, 0.0186], ["O", 0.786, 0.2473, 0.7487], ["O", 0.8647, 0.3436, 0.0768], ["O", 0.5707, 0.0115, 0.4243], ["O", 0.5751, 0.4357, 0.277], ["O", 0.4689, 0.241, 0.3356], ["O", 0.2643, 0.8602, 0.8322], ["O", 0.3904, 0.4685, 0.9085], ["Ti", 0.7399, 0.0163, 0.3596], ["O", 0.246, 0.0783, 0.0203], ["O", 0.2696, 0.1034, 0.2554], ["Ti", 0.3358, 0.7092, 0.1812], ["Ti", 0.5982, 0.9242, 0.865], ["Ti", 0.2608, 0.3985, 0.8483], ["O", 0.4853, 0.0277, 0.9058], ["O", 0.7628, 0.5786, 0.1816], ["O", 0.6722, 0.4013, 0.5407], ["O", 0.833, 0.5731, 0.4062], ["O", 0.6554, 0.9068, 0.0198], ["O", 0.5077, 0.775, 0.8195], ["Mg", 0.8317, 0.8849, 0.0556], ["Ti", 0.0913, 0.885, 0.7992], ["Ti", 0.2802, 0.9608, 0.1423], ["Ti", 0.4001, 0.4012, 0.2972], ["O", 0.0857, 0.4429, 0.8083], ["O", 0.9244, 0.4017, 0.5249], ["O", 0.6596, 0.2206, 0.9714], ["O", 0.2476, 0.6216, 0.7341], ["O", 0.3308, 0.2464, 0.849], ["O", 0.7648, 0.0166, 0.8318], ["O", 0.1176, 0.0431, 0.8283], ["O", 0.9964, 0.5306, 0.0589], ["O", 0.3511, 0.8261, 0.0653], ["Ti", 0.4755, 0.0172, 0.5829], ["Mg", 0.8295, 0.7225, 0.3012], ["Mg", 0.6529, 0.2887, 0.3537], ["Ti", 0.0832, 0.5772, 0.7154], ["O", 0.0334, 0.4865, 0.2899], ["O", 0.5215, 0.1974, 0.5718], ["O", 0.2881, 0.8334, 0.2887], ["O", 0.5239, 0.6988, 0.1895], ["O", 0.6086, 0.9868, 0.6766], ["O", 0.1124, 0.955, 0.1637], ["Mg", 0.1704, 0.4934, 0.1584], ["Mg", 0.005, 0.3716, 0.959], ["O", 0.3439, 0.0134, 0.4574], ["O", 0.5474, 0.3126, 0.7678], ["Mg", 0.0932, 0.8008, 0.2616], ["Ti", 0.8856, 0.4606, 0.1871], ["Ti", 0.4341, 0.0822, 0.3319], ["Ti", 0.0061, 0.5559, 0.4398], ["O", 0.0069, 0.7217, 0.4033], ["O", 0.6836, 0.1322, 0.2436], ["O", 0.9731, 0.2011, 0.9086], ["O", 0.3759, 0.4537, 0.4469]]}, "structure_after_r2scan": {"lattice_angstrom": [[10.845, 0.161, 0.022], [0.161, 11.101, 0.069], [0.022, 0.069, 11.005]], "sites_fractional": [["Ti", 0.7807, 0.5372, 0.569], ["Mg", 0.8529, 0.1874, 0.1725], ["Ti", 0.9089, 0.2711, 0.45], ["O", 0.3089, 0.3945, 0.6771], ["Mg", 0.3034, 0.0518, 0.8487], ["O", 0.4062, 0.8604, 0.6039], ["Mg", 0.5754, 0.8552, 0.1652], ["Ti", 0.2667, 0.8559, 0.4844], ["O", 0.7269, 0.8003, 0.7398], ["O", 0.9076, 0.0628, 0.3049], ["O", 0.8381, 0.3277, 0.3071], ["Ti", 0.993, 0.6978, 0.0237], ["O", 0.4664, 0.9997, 0.183], ["O", 0.14, 0.537, 0.5526], ["O", 0.7251, 0.8724, 0.2691], ["O", 0.8155, 0.9343, 0.5034], ["Ti", 0.7826, 0.9368, 0.6699], ["O", 0.0687, 0.181, 0.146], ["Mg", 0.564, 0.1037, 0.0674], ["Ti", 0.3199, 0.554, 0.5696], ["Mg", 0.9971, 0.8616, 0.5228], ["Ti", 0.6667, 0.2686, 0.6353], ["O", 0.0598, 0.1995, 0.4205], ["O", 0.9293, 0.6173, 0.6376], ["Ti", 0.2359, 0.2331, 0.1187], ["O", 0.9394, 0.774, 0.1652], ["O", 0.1122, 0.9395, 0.4029], ["Mg", 0.8546, 0.6852, 0.795], ["Ti", 0.5982, 0.5445, 0.163], ["O", 0.3586, 0.5335, 0.1974], ["O", 0.1715, 0.6776, 0.1334], ["O", 0.6687, 0.6664, 0.5454], ["O", 0.8747, 0.0597, 0.0454], ["O", 0.9483, 0.8971, 0.6978], ["O", 0.1644, 0.841, 0.6152], ["Ti", 0.8057, 0.1624, 0.8936], ["O", 0.7617, 0.1931, 0.4952], ["Ti", 0.354, 0.7642, 0.7345], ["O", 0.3043, 0.6929, 0.4787], ["Ti", 0.0775, 0.0774, 0.3092], ["Ti", 0.5163, 0.3401, 0.952], ["O", 0.4545, 0.6149, 0.6599], ["O", 0.2496, 0.3379, 0.2427], ["O", 0.1802, 0.361, 0.0155], ["O", 0.0409, 0.6976, 0.8366], ["Ti", 0.4021, 0.2544, 0.6906], ["Ti", 0.046, 0.0613, 0.9981], ["O", 0.8411, 0.7192, 0.9671], ["O", 0.0185, 0.8882, 0.9596], ["O", 0.3559, 0.091, 0.6793], ["O", 0.7213, 0.5621, 0.7447], ["Ti", 0.6081, 0.673, 0.697], ["O", 0.4324, 0.2525, 0.0659], ["O", 0.5971, 0.4619, 0.0236], ["O", 0.788, 0.2436, 0.7452], ["O", 0.8666, 0.3477, 0.0829], ["O", 0.5731, 0.0176, 0.4236], ["O", 0.5741, 0.4315, 0.2799], ["O", 0.4664, 0.2397, 0.3329], ["O", 0.2651, 0.8631, 0.8309], ["O", 0.3887, 0.4573, 0.9117], ["Ti", 0.7405, 0.0098, 0.3541], ["O", 0.2449, 0.0789, 0.0196], ["O", 0.2681, 0.1016, 0.2534], ["Ti", 0.3348, 0.7082, 0.1747], ["Ti", 0.5972, 0.9263, 0.8614], ["Ti", 0.2566, 0.3934, 0.8509], ["O", 0.4838, 0.0316, 0.9009], ["O", 0.7626, 0.5773, 0.1868], ["O", 0.6724, 0.4092, 0.556], ["O", 0.8345, 0.5791, 0.4111], ["O", 0.6548, 0.9128, 0.0189], ["O", 0.5065, 0.7828, 0.8146], ["Mg", 0.8337, 0.8872, 0.0503], ["Ti", 0.0895, 0.8834, 0.8016], ["Ti", 0.2831, 0.9615, 0.1398], ["Ti", 0.3983, 0.4012, 0.3014], ["O", 0.0832, 0.4472, 0.8108], ["O", 0.9266, 0.4087, 0.5296], ["O", 0.6666, 0.2179, 0.973], ["O", 0.2469, 0.628, 0.7323], ["O", 0.3138, 0.2395, 0.8436], ["O", 0.766, 0.0141, 0.8299], ["O", 0.1122, 0.0403, 0.8318], ["O", 0.9968, 0.5314, 0.0617], ["O", 0.3538, 0.8294, 0.0625], ["Ti", 0.4751, 0.0213, 0.5785], ["Mg", 0.8281, 0.7214, 0.2999], ["Mg", 0.6519, 0.2786, 0.3484], ["Ti", 0.0842, 0.5806, 0.7163], ["O", 0.0366, 0.4898, 0.2922], ["O", 0.5191, 0.2009, 0.5714], ["O", 0.2898, 0.8267, 0.2847], ["O", 0.5221, 0.6935, 0.181], ["O", 0.6073, 0.9871, 0.6767], ["O", 0.1129, 0.9554, 0.1611], ["Mg", 0.1717, 0.4953, 0.1563], ["Mg", 0.0011, 0.3728, 0.9601], ["O", 0.346, 0.0122, 0.4519], ["O", 0.5426, 0.3025, 0.7728], ["Mg", 0.0928, 0.8028, 0.2585], ["Ti", 0.8886, 0.46, 0.1921], ["Ti", 0.4346, 0.0828, 0.3267], ["Ti", 0.008, 0.5598, 0.4406], ["O", 0.0105, 0.7232, 0.4031], ["O", 0.6853, 0.1314, 0.2401], ["O", 0.9731, 0.2038, 0.913], ["O", 0.3754, 0.4518, 0.4508]]}, "run_times": ["r²SCAN and HSE06 on the channel's crystal in our DFT code (8 atoms): 8 s on 16 vCPUs (Intel Xeon).", "melt and quench of the insulator on the channel with PET-MAD, 10 runs (280 atoms): 852 to 2,344 s each on 16 vCPUs (AMD EPYC, Intel Xeon).", "r²SCAN relaxation of the stack in our DFT code, 10 runs (376 atoms): 196 to 450 s each on 16 vCPUs (AMD EPYC, Intel Xeon).", "melt, quench and vibrations of the glass with PET-MAD, on its energy's gradient, 6 runs (108 atoms): 3,245 to 3,509 s each on 4 vCPUs (AMD EPYC).", "r²SCAN relaxation of the glass in our DFT code, 6 runs (108 atoms): 197 to 455 s each on 16 vCPUs (AMD EPYC).", "levels of the glass in our DFT code, once with HSE06 and twice with dielectric-dependent PBE0, 6 runs (108 atoms): 265 to 633 s each on 16 vCPUs (AMD EPYC, Intel Xeon)."]}